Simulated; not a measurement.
{"material": "amorphous Al₈₄Hf₁₆ oxide", "nominal_atomic_percent": {"Al": 32.56, "Hf": 6.2, "O": 61.24}, "how_its_cells_were_made": "The learned potential PET-MAD-S 1.6 cooled 6 melts of about 98 atoms (starting temperature 3100 to 3500 K) at 68 to 77 K/ps, with its pressure corrected to DFT's, to 45% of their starting temperature, and then to 300 K in a few ps. VASP, in r²SCAN+rVV10 without spin, then relaxed each glass's atoms and volume at 0 K. Springs kept the hot anions from pairing. So fast a quench leaves more disorder than a real glass has, and the composition may really crystallise or unmix.", "cell": "Number 2 of 6. One cell's values scatter about the glass's.", "atoms_in_the_cell": {"Al": 32, "Hf": 6, "O": 60}, "structure": {"method": "A learned potential's quench, last relaxed in r²SCAN+rVV10 by our DFT code.", "cubic_cell_side_angstrom": 10.271, "positions_angstrom": {"Al": [[6.03, 8.3, 6.19], [7.06, 6.13, 7.7], [4.99, 5.71, 5.78], [3.69, 9.45, 7.56], [9.61, 10.04, 9.32], [9.77, 1.09, 6.6], [2.23, 5.08, 4.39], [7.73, 5.42, 0.76], [6.87, 8.89, 3.3], [0.04, 0.46, 3.38], [5.08, 3.37, 7.48], [0.25, 7.23, 9.48], [6.17, 0.73, 5.6], [1.09, 2.04, 0.74], [0.8, 5.33, 1.3], [4.85, 8.43, 1.14], [3.8, 0.8, 10.24], [3.78, 7.75, 3.89], [7.51, 1.86, 2.95], [6.32, 2.95, 10.24], [2.53, 2.23, 3.37], [2.24, 5.15, 7.07], [10.06, 6.01, 6.32], [5.02, 2.91, 4.44], [7.38, 8.16, 9.42], [7.6, 1.51, 8.05], [2.01, 0.58, 5.61], [3.25, 7.07, 9.43], [0.57, 8.6, 6.64], [6.89, 0.41, 0.7], [3.1, 3.92, 9.82], [2.14, 1.99, 8.23]], "Hf": [[4.37, 5.09, 1.88], [9.61, 4.07, 8.7], [9.92, 7.23, 3.35], [7.32, 5.54, 3.89], [9.82, 3.83, 3.34], [1.58, 9.0, 1.45]], "O": [[6.96, 7.97, 7.72], [0.95, 5.52, 3.14], [9.23, 5.41, 4.72], [5.45, 1.2, 0.03], [5.61, 4.61, 4.49], [5.21, 8.3, 2.87], [0.33, 3.47, 1.5], [5.25, 2.34, 6.1], [0.62, 4.48, 7.19], [0.3, 0.3, 5.1], [7.82, 0.99, 6.39], [1.56, 6.11, 5.68], [4.18, 8.06, 8.41], [6.11, 1.59, 3.99], [6.37, 5.48, 1.96], [9.99, 7.8, 5.31], [2.52, 4.86, 0.96], [7.41, 10.26, 2.36], [1.45, 3.38, 4.2], [4.17, 6.89, 0.69], [3.1, 0.52, 8.62], [9.22, 2.2, 7.96], [10.12, 9.2, 2.66], [7.25, 6.43, 9.64], [5.16, 9.92, 6.7], [8.99, 5.49, 2.06], [3.93, 3.28, 3.03], [7.9, 4.0, 9.99], [9.25, 1.79, 3.37], [7.9, 7.48, 3.25], [7.24, 2.15, 1.25], [2.82, 5.52, 8.71], [8.63, 5.4, 7.43], [1.8, 8.06, 9.79], [3.48, 3.14, 8.21], [6.71, 6.55, 5.71], [7.78, 3.62, 3.51], [3.21, 1.21, 4.59], [1.29, 1.69, 6.78], [0.04, 5.54, 9.93], [4.46, 7.47, 5.52], [1.45, 1.13, 2.44], [4.87, 4.0, 0.17], [6.36, 2.63, 8.45], [2.25, 9.31, 6.47], [10.02, 9.89, 7.61], [2.4, 8.53, 3.2], [7.92, 0.37, 9.41], [3.52, 6.02, 3.49], [1.09, 2.93, 9.34], [0.36, 7.2, 7.7], [9.15, 8.38, 9.75], [5.59, 5.09, 7.41], [3.49, 4.65, 5.87], [0.62, 7.2, 1.43], [3.56, 9.62, 0.92], [2.87, 2.19, 0.49], [6.71, 9.36, 4.94], [6.34, 8.93, 0.36], [0.51, 0.4, 0.18]]}}, "density": {"method": "The volume that VASP's r²SCAN+rVV10 gave after the learned potential's quench.", "known_error": "It was 4% from the measured density (root mean square) in 45 oxide glasses and dense films.", "g_per_cm3": 4.44}, "thermal_conductivity": {"method": "Calculated by the harmonic theory of Allen and Feldman, in r²SCAN+rVV10 without spin, by our plane-wave PAW DFT code. That relaxed the cell's atoms again at its volume, to 0.003 eV/Å, and found its force constants by perturbation theory, at 500 eV and Γ. They were interpolated to 4×4×4 wavevectors, with the long-ranged forces of the Born charges. A mode's diffusivity sums its couplings to the others by the heat flux, and we gave that sum's delta function a Gaussian's standard deviation of 1.5 meV, which is four spacings of the lower half of the modes. The modes have Bose–Einstein statistics, and the structure is frozen at every temperature. Anharmonicity, the long free paths of sound waves, any electrons' heat and a film's interfaces are left out.", "known_error": "It usually reads low, and it failed its check on films. For about 55 bulk oxide glasses at room temperature, it gave a median 0.8 of the measured value, and 0.65 to 1.1 for eight in ten. About a quarter of those were measured as diffusivities, which we multiplied by our own heat capacities. For 19 oxide and nitride films the median was 0.8 too, but that range was 0.5 to 1.6, and it predicted the changes between one laboratory's films no better than assuming none. In–Zn and In–Ga–Zn oxides read 0.45 to 0.75, and no oxide of Hf or Zr could be checked. Other temperatures are nearly unchecked, and the cold values can be much lower still, as Si₃N₄'s was at 100 K.", "at_300_k_w_per_m_k": 1.18, "along_x_y_and_z_at_300_k_w_per_m_k": [1.14, 1.23, 1.18], "by_temperature_w_per_m_k": {"100 K": 0.443, "150 K": 0.705, "200 K": 0.913, "250 K": 1.07, "300 K": 1.18, "400 K": 1.33, "500 K": 1.42, "600 K": 1.47}}, "dielectric_response": {"method": "Perturbation theory in r²SCAN+rVV10 by our DFT code, on a shifted 2×2×2 mesh, with the ions' part from the harmonic modes at Γ. One soft mode can dominate that part in a cell.", "known_error": "These weren't themselves checked against measurements. In 356 oxide cells both constants were a median 2% above those of a method in VASP, whose static constant erred by about 25% against measured oxides. That one was 1.6 to 1.8 times too high for five of nine films with much La or Zr, and only 0.4 to 0.6 of the four highest measured constants, those of Nb₂O₅, SrTa₂O₆, LaLuO₃ and a bismuth borate.", "electronic_dielectric_constant": 3.07, "static_dielectric_constant": 10.1, "mean_born_charges_e": {"Al": 2.82, "Hf": 4.46, "O": -1.95}}, "run_times": ["r²SCAN+rVV10 relaxation, perturbation theory with a field and Allen–Feldman sums in our DFT code (98 atoms): 453 s on 16 vCPUs (AMD EPYC)."]}